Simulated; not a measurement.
{"formula": "NaBi2RhO6", "space_group": "R3", "property": "relaxed structure and formation energy", "method": {"name": "r²SCAN", "program": "dft", "known_error": "On oxides and halides in our tests, it missed measured formation enthalpies by 0.07 eV per atom and volumes by 1% on average. Its competing phases and elements may have used any of our builds. Put on one zero, their energies agreed within 0.13 meV per atom in nine of ten, but about one magnetic run in fifty ended in another state."}, "notes": ["A learned potential took the relaxation's first steps, and DFT finished it. No distortion of lower symmetry was looked for, except any that an order of spins or orbitals brings, so the crystal may be unstable against one.", "The values with spin–orbit coupling rest on a further run, with no atom moved. All the others leave it out. In our tests on four compounds of Pb, formation energies lay 0.12 eV per atom below measured enthalpies on average without the coupling, and 0.03 below with it.", "The hull is built from a list of measured and predicted phases of these elements, in the same method. Most of those were relaxed by a learned potential and then loosely by DFT, which in a few left the potential's cell as it was.", "In our tests the cohesive energies of 22 transition metals missed by 0.4 eV per atom on average, and a compound carries its elements' errors in proportion.", "Without spin–orbit coupling, which lowers free atoms of Tl, Pb, Bi and Po, the cohesive energy is too high.", "A label such as Bi1 counts that element's sites, in the structure's order.", "The formation energy is relative to bcc Na, rhombohedral Bi, fcc Rh and O₂ molecules.", "Our list of phases has no other structure of this formula, so none was compared."], "caution": "Some of these results are doubtful; see the notes after them.", "values": {"formation_energy_eV_per_atom": -1.219, "energy_above_hull_meV_per_atom": 29, "cohesive_energy_eV_per_atom": 4.03, "band_gap_eV": 0.49, "gap_is_direct": false, "least_direct_gap_eV": 0.53, "density_g_per_cm3": 7.81, "volume_Å3_per_atom": 13.61, "magnetic_order": "none", "formation_energy_with_spin_orbit_eV_per_atom": -1.127, "band_gap_with_spin_orbit_eV": 0.42, "least_direct_gap_with_spin_orbit_eV": 0.48, "dimensions_of_bonding": 3, "is_polar": true, "nearest_neighbours_Å": {"Rh–O": 2.0, "Bi–O": 2.18, "Na–O": 2.25}, "neighbours": {"Na": "6 O (3 at 2.25 and 3 at 2.53 Å) [NaO₆ octahedron, uneven bonds, angles 74 to 103°]", "Bi1": "6 O (3 at 2.18 and 3 at 2.23 Å) [BiO₆ octahedron, angles 76 to 104°]", "Bi2": "6 O (3 at 2.29 and 3 at 2.47 Å) [BiO₆ octahedron, angles 67 to 106°]", "Rh": "6 O (3 at 2.00 and 3 at 2.03 Å) [RhO₆ octahedron, angles 84 to 95°]", "O1": "1 Rh at 2.03 Å, 2 Bi at 2.23 and 2.29 Å and 1 Na at 2.53 Å", "O2": "1 Rh at 2.00 Å, 2 Bi at 2.18 and 2.47 Å and 1 Na at 2.25 Å"}, "shortest_distances_of_other_pairs_Å": {"Bi–Rh": 3.11, "Na–Bi": 3.2, "Na–Rh": 3.89, "Bi–Bi": 3.94}, "lowest_mixture_of_other_formulas": [{"formula": "Bi3Rh3O11", "space_group": "Pn-3", "share_of_atoms": 0.567, "formation_energy_eV_per_atom": -1.107, "structure_is_by_analogy": true}, {"formula": "Na3BiO4", "space_group": "P2/c", "share_of_atoms": 0.267, "formation_energy_eV_per_atom": -1.527, "structure_is_from": "the Materials Project"}, {"formula": "Bi2O3", "space_group": "P2_1/c", "share_of_atoms": 0.167, "formation_energy_eV_per_atom": -1.284, "structure_is_from": "the Materials Project"}], "energy_above_that_mixture_meV_per_atom": 29}, "structure": {"cell": {"a": 5.567, "c": 15.211}, "sites": [["Na", "3a", 0, 0, 0], ["Bi", "3a", 0, 0, 0.2101], ["Bi", "3a", 0, 0, 0.7275], ["Rh", "3a", 0, 0, 0.5228], ["O", "9b", 0.0467, 0.3362, 0.1198], ["O", "9b", 0.0515, 0.6717, 0.2696]], "relaxed_in": "r²SCAN", "before_relaxation": {"source": "a calculated one from the Alexandria database", "space_group": "R3", "cell": {"a": 5.676, "c": 15.298}, "sites": [["Na", "3a", 0, 0, 0], ["Bi", "3a", 0, 0, 0.2126], ["Bi", "3a", 0, 0, 0.7281], ["Rh", "3a", 0, 0, 0.5245], ["O", "9b", 0.0486, 0.3407, 0.1213], ["O", "9b", 0.0564, 0.6692, 0.2731]]}}, "notes_on_the_results": {"notes": ["With a gap as narrow as this crystal's, r²SCAN can put the wrong valley lowest, as it does in Ge.", "Through its 6 O, Na shares a face with 1 Bi, edges with 3 Bi, and corners with 3 Bi and 6 Rh. Through its 6 O, Bi1 shares a face with 1 Na, edges with 3 Rh, and corners with 3 Na and 6 Bi (Bi–O–Bi 121 to 133°). Through its 6 O, Bi2 shares a face with 1 Rh, edges with 3 Na, and corners with 6 Bi (Bi–O–Bi 121 to 133°) and 3 Rh. Through its 6 O, Rh shares a face with 1 Bi, edges with 3 Bi, and corners with 6 Na and 3 Bi.", "No moments survive from a start with parallel spins.", "The band gap is indirect, from a point near k = (0.53, −0.21, 0.83) to the zone-boundary point k = (0.5, 0, 0.5). At their nearest, the two edges' k-points lie 0.29 Å⁻¹ apart. The least direct gap lies at the zone-boundary point k = (0.5, 0, 0.5). Here k is in the reciprocal axes of the conventional cell.", "Spin–orbit coupling changes the gap by at most a third, and on average narrows the direct gaps by under a third of the least one, so the bands are taken not to be inverted by it.", "In r²SCAN, a gap as narrow as this crystal's is often half the real one, or less."]}, "run_times": {"relaxation_and_ground_state": ["The learned potential PET-MAD, first guess at the structure, which DFT may not use (10 atoms): 19 s on 4 vCPUs (Intel Xeon).", "r²SCAN single point, 4 runs (10 atoms): from 5 s (98 k-points) to 27 s (400 k-points) on 4 vCPUs, summing to 49 s.", "r²SCAN relaxation (10 atoms, 162 k-points, 7 steps): 11 s on 16 vCPUs (Intel Xeon).", "r²SCAN single point with band energies (10 atoms, 196 k-points, bands at 173 k-points): 16 s on 16 vCPUs (Intel Xeon).", "r²SCAN single point with band energies, 2 runs (10 atoms, 196 k-points): 14 s (bands at 15 k-points) and 15 s (bands at 23 k-points) on 4 vCPUs (Intel Xeon).", "r²SCAN+SOC single point with band energies, 2 runs (10 atoms, 98 k-points): 8 s (bands at 11 k-points) and 11 s (with a search for the band edges over many further k-points) on 16 vCPUs (Intel Xeon).", "Together these used 19 vCPU-minutes."]}}